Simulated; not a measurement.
{"property": "formation energy and charge levels of a defect in a 2D semiconductor or insulator", "host": "monolayer MoS₂ (2H)", "formula": "MoS2", "defect": "Pd on a site of Mo beside O on a site of S", "symbol": "Pd_Mo–O_S", "series": ["Atoms on a site of Mo, beside O on a site of S, in monolayer MoS₂, with what is put in changing", "Monolayers with Pd on the site of a cation beside O on the site of an anion, with the host changing"], "method": "Plane-wave PAW DFT in our DFT code, on a free-standing monolayer that repeats only in its plane, with no symmetry and no vibrations. r²SCAN+rVV10 made 98 rough relaxations in a cell of 48 sites at one k-point, from different sites, remade bonds, random moves and net spins, and from the lowest neutral shapes among 120 relaxations in a learned potential. The search had no starts from the learned potential PET-MAD. In 3,051 other cases its starts gave a neutral form over 0.1 eV (4% of a typical gap) below the other first starts' in 1.0%, and such a form of another defect in 2.4%. That test covered only neutral states. r²SCAN+rVV10 relaxed the lowest few at each charge in the main cell of 108 sites at Γ, and HSE06, which has no dispersion here, relaxed the lowest few of those, and each charge's shape at the next. r²SCAN+rVV10 also tried HSE06's lowest. rev-vdW-DF2 relaxed only r²SCAN+rVV10's lowest, or failing that HSE06's. Each of these three functionals has its own lattice, which is held. Forces were brought under 0.025 eV/Å. The charges from −2 to +2 were tried. The screened hybrid is a single point on HSE06's structure. It is r²SCAN with a share of exact exchange that follows the sheet's calculated screening, from 6% at short range to 100% at long range. Spin–orbit coupling is only in the values that name it, which are single points with any moment along the normal. Each listed charge's lowest state in the main cell was tested by our DFT code's search for lower electronic states. A charged cell is corrected to a lone defect by our own form of the dielectric-slab correction (after Komsa and others, Phys. Rev. X 4, 031044), with r²SCAN+rVV10's static polarisabilities and the far atoms' potentials.", "lab_check_and_known_error": "This kind missed its lab check for levels, sites and ionisation energies, and passed it for the type of doping. The levels were measured by tunnelling in Mo and W dichalcogenides on substrates, while these sheets are free, and are themselves uncertain by 0.1 to 0.35 eV. With spin–orbit shifts added, HSE06's one-electron levels missed 21 measured depths by 0.30 eV on average (14% of the gap, against a mark of 10%), mostly by being shallower, and ordered 87% of clearly different pairs rightly. Its charge transition levels missed 12 by 0.29 eV (15%), the screened hybrid's by 0.27 (14%), and both ordered only 55% rightly. HSE06 had the measured type of doping in 24 of 26 cases, and the site, shape or spin in 10 of 14, some of them measured on thicker crystals, and two hosts' ionisation energies missed by 3% on average. Before doubtful measurements were set aside those were 25 of 29, 10 of 15 and, for three hosts, 6%. No formation energy was checked against a measurement. In r²SCAN+rVV10, and mostly in Mo and W dichalcogenides, a cell about twice as large moved formation energies and levels by 0.02 eV on average (under 1% of the mean energy or gap), though a shallow carrier's can move by 0.2. In that functional VASP repeated 49 formation energies to 0.02 eV on average (0.7% of their mean size), and 99 levels to under 0.01 eV (0.3% of the gap). In 59 cases from across this kind, a search with three times the starts found an HSE06 state that was over 0.1 eV lower (4% of a typical gap) at 10 of 195 charges, by up to 0.85 eV, though at none in a Mo or W dichalcogenide.", "definitions": "A defect counts as named while its guests stay near their sites and no other atom leaves its own by most of a bond. Other defects of the same atoms, such as swaps, weren't searched in full. Charge transition levels are thermodynamic, between the lowest shapes and spins found at each charge, and include the weakly screened energy of charging a sheet in vacuum. Of the band gaps, only the screened hybrid's and G₀W₀'s have that energy too, so a level just beyond another method's edge (a negative depth) can be inside a free sheet's gap. The screened hybrid's depths can be a few tenths of an eV too large, as its gap is mostly wider than G₀W₀'s and lacks spin–orbit coupling. A substrate or a dielectric would narrow the gap, and make donors and acceptors shallower. A carrier spreads over the cell if its mean weight on the outer half of the atoms is over 60% of that on all. A charge that is only such a carrier isn't counted, and a method that doesn't hold a charge has no value for its levels. A defect that is positive at mid-gap acts as a donor, and one that is negative as an acceptor, while a neutral one may still be a deep trap. There two charges are given where a level lies within 0.1 eV, and a neutral defect's spread carrier counts as given up. The screening length is 2π times the in-plane polarisability. One-electron levels are Kohn–Sham eigenvalues above that method's valence band, aligned by the far atoms with no charge correction. They're among the ten bands on either side of the last filled one, less those that spread over the cell. Without spin or spin–orbit coupling each holds two electrons. HSE06's solid reservoirs have r²SCAN+rVV10's cells, which are scaled to its own minimum unless they hold layers, chains or molecules. In a limit that is rich in one of the host's elements, the monolayer sets the other's, and no further compound is considered. A method in which the monolayer is unstable against its elements has no such limits. Heights count from the bent sheet, and nearest atoms are in Å from the defect's middle, with z along the normal. Moments are Hirshfeld's. A small v is a vacancy.", "notes": ["HSE06 suits metals poorly, so its formation energies that rest on metallic Pd are less sure, though the levels don't rest on that. In HSE06, r²SCAN+rVV10 and rev-vdW-DF2 that metal has a cohesion of about 3.0, 4.4 and 4.0 eV an atom.", "Pd_Mo–O_S(0) is counted, in r²SCAN+rVV10 and the runs that start from it, with a net spin of 0 μB.", "Pd_Mo–O_S(0) has another spin within 0.05 eV in HSE06, so its spin is undecided.", "Pd_Mo–O_S(-2) has opposed moments in HSE06, which favours them, so it may be a broken-symmetry stand-in for the true spin state. Its largest moment is 0.4 μB there, and 0.0 in r²SCAN+rVV10."], "host_values": {"lattice_constants_Å": {"HSE06": [3.15], "r²SCAN+rVV10": [3.172], "rev-vdW-DF2": [3.17]}, "bonds_in_HSE06_Å": {"Mo–S": [2.39]}, "band_gap_eV": {"HSE06": 2.22, "screened hybrid": 2.75, "r²SCAN+rVV10": 1.77, "rev-vdW-DF2": 1.73, "r²SCAN+rVV10 with spin–orbit coupling": 1.73, "G₀W₀ from r²SCAN, on HSE06's structure": 2.49}, "valence_band_from_the_vacuum_eV": {"HSE06": -6.38, "screened hybrid": -6.66, "r²SCAN+rVV10": -6.16, "rev-vdW-DF2": -6.16, "r²SCAN+rVV10 with spin–orbit coupling": -6.12}, "static_screening_length_in_r²SCAN+rVV10_Å": 42.2, "formation_energy_eV_per_formula_unit": {"HSE06": -2.92, "r²SCAN+rVV10": -2.78, "rev-vdW-DF2": -2.68}}, "formation_energy_when_neutral_eV": {"caution": "Some of these results are doubtful; see the notes after them.", "from fcc Pd, O₂ gas, bcc Mo and α-S": {"HSE06": 3.97, "r²SCAN+rVV10": 3.48, "rev-vdW-DF2": 3.31}, "on the two limits": "They are lower bounds, since a guest's own compounds with the host's elements may form first, which can raise them by several eV.", "Mo-rich, with Pd from fcc Pd and O from O₂ gas": {"HSE06": 2.51, "r²SCAN+rVV10": 2.09, "rev-vdW-DF2": 1.98}, "S-rich, with Pd from fcc Pd and O from O₂ gas": {"HSE06": 1.05, "r²SCAN+rVV10": 0.7, "rev-vdW-DF2": 0.64}, "notes_on_the_results": {"caution": ["At the charge 0, r²SCAN+rVV10 has another shape or spin than HSE06, and rev-vdW-DF2 starts from that."]}}, "energy_to_part_it_into_its_two_neutral_defects_eV": {"HSE06": 0.37, "r²SCAN+rVV10": 0.32, "rev-vdW-DF2": 0.32}, "charge_with_the_Fermi_level_at_mid_gap": {"HSE06": "0", "screened hybrid": "0", "r²SCAN+rVV10": "0", "rev-vdW-DF2": "0"}, "charges_stable_within_the_gap": {"HSE06": [1, 0, -1], "screened hybrid": [1, 0, -1]}, "charge_transition_levels": [{"transition": "(+2/+1)", "from_the_vacuum_eV": {"HSE06": -6.81, "screened hybrid": -6.8, "r²SCAN+rVV10": -6.8, "rev-vdW-DF2": -6.78, "r²SCAN+rVV10 with spin–orbit coupling": -6.8}, "above_the_valence_band_eV": {"HSE06": -0.44, "screened hybrid": -0.14, "r²SCAN+rVV10": -0.64, "rev-vdW-DF2": -0.62, "r²SCAN+rVV10 with spin–orbit coupling": -0.67}, "below_the_conduction_band_eV": {"HSE06": 2.66, "screened hybrid": 2.89, "r²SCAN+rVV10": 2.41, "rev-vdW-DF2": 2.34, "r²SCAN+rVV10 with spin–orbit coupling": 2.4}}, {"transition": "(+1/0)", "caution": "Some of these results are doubtful; see the notes after them.", "from_the_vacuum_eV": {"HSE06": -5.81, "screened hybrid": -5.8, "r²SCAN+rVV10": -5.82, "rev-vdW-DF2": -5.86, "r²SCAN+rVV10 with spin–orbit coupling": -5.82}, "above_the_valence_band_eV": {"HSE06": 0.56, "screened hybrid": 0.86, "r²SCAN+rVV10": 0.34, "rev-vdW-DF2": 0.3, "r²SCAN+rVV10 with spin–orbit coupling": 0.3}, "below_the_conduction_band_eV": {"HSE06": 1.66, "screened hybrid": 1.89, "r²SCAN+rVV10": 1.43, "rev-vdW-DF2": 1.43, "r²SCAN+rVV10 with spin–orbit coupling": 1.43}, "notes_on_the_results": {"caution": ["At the charge 0, r²SCAN+rVV10 has another shape or spin than HSE06, and rev-vdW-DF2 starts from that."]}}, {"transition": "(0/-1)", "caution": "Some of these results are doubtful; see the notes after them.", "from_the_vacuum_eV": {"HSE06": -4.78, "screened hybrid": -4.77, "r²SCAN+rVV10": -4.8, "rev-vdW-DF2": -4.81, "r²SCAN+rVV10 with spin–orbit coupling": -4.8}, "above_the_valence_band_eV": {"HSE06": 1.59, "screened hybrid": 1.88, "r²SCAN+rVV10": 1.36, "rev-vdW-DF2": 1.35, "r²SCAN+rVV10 with spin–orbit coupling": 1.32}, "below_the_conduction_band_eV": {"HSE06": 0.63, "screened hybrid": 0.87, "r²SCAN+rVV10": 0.41, "rev-vdW-DF2": 0.38, "r²SCAN+rVV10 with spin–orbit coupling": 0.41}, "notes_on_the_results": {"caution": ["At the charge 0, r²SCAN+rVV10 has another shape or spin than HSE06, and rev-vdW-DF2 starts from that."]}}, {"transition": "(-1/-2)", "from_the_vacuum_eV": {"HSE06": -3.81, "screened hybrid": -3.8, "r²SCAN+rVV10": -3.86, "rev-vdW-DF2": -3.91, "r²SCAN+rVV10 with spin–orbit coupling": -3.86}, "above_the_valence_band_eV": {"HSE06": 2.57, "screened hybrid": 2.86, "r²SCAN+rVV10": 2.3, "rev-vdW-DF2": 2.25, "r²SCAN+rVV10 with spin–orbit coupling": 2.27}, "below_the_conduction_band_eV": {"HSE06": -0.34, "screened hybrid": -0.11, "r²SCAN+rVV10": -0.53, "rev-vdW-DF2": -0.52, "r²SCAN+rVV10 with spin–orbit coupling": -0.54}}], "agreement_of_the_methods": "HSE06, r²SCAN+rVV10 and rev-vdW-DF2 agree on the sign of the formation energy from the elements, and span 0.66 eV, or 17% of the largest. HSE06, screened hybrid, r²SCAN+rVV10 and rev-vdW-DF2 agree on its charge at mid-gap. From the vacuum, the 4 functionals' (+2/+1) levels span 0.03 eV, or 1% of HSE06's gap. From the vacuum, the 4 functionals' (+1/0) levels span 0.06 eV, or 3% of HSE06's gap. From the vacuum, the 4 functionals' (0/-1) levels span 0.04 eV, or 2% of HSE06's gap. From the vacuum, the 4 functionals' (-1/-2) levels span 0.11 eV, or 5% of HSE06's gap.", "states": [{"charge": 2, "method": "HSE06", "net_spin_μB": 0, "structure": "One Pd lies 0.23 Å along the normal and 0.33 Å sideways from a site of Mo, with 5 S at 2.31 (×2), 2.38 (×2) and 2.56 Å and 6 Mo at 2.93 (×2), 3.19 (×2) and 3.47 (×2) Å. One O lies 0.39 Å inwards and 0.38 Å sideways from a site of S, with 2 Mo at 1.94 Å. The two sites are 2.39 Å apart. The Pd and the O are 2.89 Å apart.", "Bader_charges_e": ["Pd +0.28", "O -1.01"], "one_electron_levels_in_the_gap_eV": {"HSE06": ["0.90: empty, 58% on Mo, 34% on S, 7% on Pd", "1.08: empty, 49% on Mo, 38% on S, 11% on Pd", "1.40: empty, 57% on Mo, 31% on S, 9% on Pd", "1.65: empty, 64% on S, 28% on Pd, 8% on Mo"], "r²SCAN+rVV10 with spin–orbit coupling": ["0.42 (×2): empty", "0.63 (×2): empty", "0.86 (×2): empty", "1.02 (×2): empty", "1.54 (×2): empty"]}, "charge_correction_eV": 2.96, "nearest_atoms": ["Pd 0.00 -1.26 -0.28", "O 0.00 1.26 1.14", "Mo 1.47 1.87 0.02", "Mo -1.47 1.87 0.01", "S 1.56 -1.83 1.42", "S -1.56 -1.83 1.42", "S 1.71 -1.93 -1.69", "S -1.71 -1.93 -1.69", "S 0.00 0.94 -1.60", "S -1.56 3.66 1.56", "S 1.56 3.66 1.56", "Mo -1.62 -3.69 -0.09", "Mo 1.62 -3.69 -0.09", "S 3.06 0.88 1.54", "S -3.06 0.88 1.54", "Mo 3.17 -0.95 -0.04", "Mo -3.17 -0.95 -0.04", "Mo 0.00 4.57 0.00", "S 0.00 -4.62 -1.62"]}, {"charge": 1, "method": "HSE06", "net_spin_μB": 1, "structure": "One Pd lies 0.21 Å along the normal and 0.42 Å sideways from a site of Mo, with 5 S at 2.31 (×2), 2.35, 2.37 and 2.58 Å and 5 Mo at 2.84, 2.90, 3.12, 3.33 and 3.46 Å. One O lies 0.41 Å inwards and 0.33 Å sideways from a site of S, with 2 Mo at 1.92 and 1.98 Å. The two sites are 2.39 Å apart. The Pd and the O are 2.91 Å apart.", "largest_moments_μB": ["Mo 0.38", "Mo 0.36", "Mo 0.09", "Pd 0.05"], "Bader_charges_e": ["Pd +0.30", "O -1.02"], "one_electron_levels_in_the_gap_eV": {"HSE06": ["0.27: up, filled, 60% on Mo, 33% on S, 5% on Pd", "1.25: up, empty, 52% on Mo, 37% on S, 9% on Pd", "1.50: up, empty, 53% on Mo, 33% on S, 12% on Pd", "1.91: up, empty, 61% on S, 27% on Pd, 11% on Mo", "2.10: up, empty, 75% on Mo, 22% on S", "1.25: down, empty, 59% on Mo, 33% on S, 6% on Pd", "1.37: down, empty, 47% on Mo, 40% on S, 12% on Pd", "1.70: down, empty, 61% on Mo, 29% on S, 7% on Pd", "1.97: down, empty, 63% on S, 27% on Pd, 10% on Mo"], "r²SCAN+rVV10 with spin–orbit coupling": ["0.28: filled", "0.75 (×2): empty", "0.89: empty", "0.99: empty", "1.13: empty", "1.26: empty", "1.33: empty", "1.59: empty"]}, "charge_correction_eV": 0.74, "nearest_atoms": ["Pd -0.05 -1.28 -0.27", "O 0.05 1.28 1.12", "Mo -1.39 1.91 0.02", "Mo 1.56 1.91 0.01", "S 1.57 -1.72 1.40", "S -1.74 -1.91 -1.72", "S 1.71 -1.82 -1.67", "S -1.58 -1.81 1.43", "S 0.06 0.94 -1.58", "Mo -1.61 -3.65 -0.10", "Mo 1.65 -3.61 -0.09", "S -1.51 3.71 1.56", "S 1.61 3.72 1.56", "S -3.01 0.92 1.53", "S 3.14 0.95 1.54", "Mo -3.15 -0.91 -0.05", "Mo 3.24 -0.84 -0.05", "Mo 0.05 4.62 0.00", "S 0.04 -4.54 -1.62", "S 0.03 -4.49 1.46"]}, {"charge": 0, "method": "HSE06", "net_spin_μB": 2, "structure": "One Pd lies 0.16 Å along the normal and 0.47 Å sideways from a site of Mo, with 5 S at 2.31 (×2), 2.33 (×2) and 2.72 Å and 4 Mo at 2.82 (×2) and 3.26 (×2) Å. One O lies 0.44 Å inwards and 0.30 Å sideways from a site of S, with 2 Mo at 1.95 Å. The two sites are 2.39 Å apart. The Pd and the O are 2.89 Å apart.", "largest_moments_μB": ["Mo 0.46", "Mo 0.46", "Mo 0.29", "Mo 0.29", "S 0.18", "Pd 0.12", "S 0.05"], "Bader_charges_e": ["Pd +0.33", "O -1.03"], "one_electron_levels_in_the_gap_eV": {"HSE06": ["0.43: up, filled, 57% on Mo, 36% on S, 6% on Pd", "0.63: up, filled, 56% on Mo, 34% on S, 5% on Pd", "1.64: up, empty, 52% on Mo, 33% on S, 13% on Pd", "2.07: up, empty, 74% on Mo, 23% on S", "0.04: down, filled, 52% on Mo, 39% on S, 8% on O", "1.55: down, empty, 62% on Mo, 31% on S, 5% on Pd", "1.62: down, empty, 43% on Mo, 43% on S, 14% on Pd", "1.97: down, empty, 67% on Mo, 26% on S, 5% on Pd"], "r²SCAN+rVV10 with spin–orbit coupling": ["0.05 (×2): filled", "0.54 (×2): filled", "1.06 (×2): empty", "1.27 (×2): empty", "1.61 (×2): empty"]}, "nearest_atoms": ["Pd 0.00 -1.29 -0.22", "O 0.00 1.29 1.08", "Mo 1.48 1.95 -0.01", "Mo -1.48 1.95 -0.01", "S 1.73 -1.80 -1.67", "S -1.73 -1.80 -1.67", "S 1.60 -1.71 1.42", "S -1.60 -1.71 1.42", "S 0.00 1.02 -1.64", "Mo 1.64 -3.58 -0.08", "Mo -1.64 -3.58 -0.08", "S -1.56 3.75 1.55", "S 1.56 3.75 1.55", "S 3.07 1.00 1.52", "S -3.07 0.99 1.52", "Mo 3.23 -0.83 -0.05", "Mo -3.23 -0.83 -0.05", "S 0.00 -4.48 -1.60", "Mo 0.00 4.66 -0.01", "S 0.00 -4.43 1.47"], "next_states_found": [{"higher_by_eV": {"HSE06": 0.0}, "net_spin_μB": 0, "structure": "One Pd lies 0.19 Å along the normal and 0.49 Å sideways from a site of Mo, with 5 S at 2.31 (×2), 2.34 (×2) and 2.63 Å and 4 Mo at 2.81 (×2) and 3.27 (×2) Å. One O lies 0.43 Å inwards and 0.29 Å sideways from a site of S, with 2 Mo at 1.95 Å. The two sites are 2.39 Å apart. The Pd and the O are 2.93 Å apart. Its moments are opposed (a broken-symmetry state), so this isn't a true gap between multiplets."}, {"higher_by_eV": {"HSE06": 0.09}, "net_spin_μB": 0, "structure": "One Pd lies 0.20 Å along the normal and 0.48 Å sideways from a site of Mo, with 5 S at 2.31 (×2), 2.34 (×2) and 2.58 Å and 5 Mo at 2.79, 2.87, 3.09, 3.40 and 3.46 Å. One O lies 0.43 Å inwards and 0.29 Å sideways from a site of S, with 2 Mo at 1.90 and 1.99 Å. The two sites are 2.39 Å apart. The Pd and the O are 2.91 Å apart."}]}, {"charge": -1, "method": "HSE06", "net_spin_μB": 1, "structure": "One Pd lies 0.16 Å along the normal and 0.54 Å sideways from a site of Mo, with 5 S at 2.31 (×4) and 2.72 Å and 4 Mo at 2.77 (×2) and 3.30 (×2) Å. One O lies 0.46 Å inwards and 0.26 Å sideways from a site of S, with 2 Mo at 1.94 Å. The two sites are 2.39 Å apart. The Pd and the O are 2.92 Å apart.", "largest_moments_μB": ["Mo 0.46", "Mo 0.46", "Mo -0.19", "Mo -0.18", "S 0.17", "Pd 0.07", "Mo 0.06"], "Bader_charges_e": ["Pd +0.35", "O -1.03"], "one_electron_levels_in_the_gap_eV": {"HSE06": ["0.12: up, filled, 55% on Mo, 35% on S, 9% on O", "0.77: up, filled, 57% on Mo, 36% on S, 6% on Pd", "0.81: up, filled, 56% on Mo, 36% on S, 5% on Pd", "1.86: up, empty, 52% on Mo, 34% on S, 13% on Pd", "0.04: down, filled, 56% on Mo, 37% on S, 5% on O", "0.12: down, filled, 44% on Mo, 40% on S, 13% on O", "0.92: down, filled, 62% on Mo, 31% on S", "1.81: down, empty, 43% on Mo, 43% on S, 14% on Pd", "1.89: down, empty, 65% on Mo, 26% on S, 5% on O"], "r²SCAN+rVV10 with spin–orbit coupling": ["0.04: filled", "0.15 (×2): filled", "0.75: filled", "0.87 (×2): filled", "1.30: empty", "1.36: empty", "1.43: empty"]}, "charge_correction_eV": 0.77, "nearest_atoms": ["Pd 0.00 -1.31 -0.22", "O 0.00 1.31 1.06", "Mo 1.48 1.99 0.00", "Mo -1.48 1.99 0.00", "S -1.74 -1.75 -1.67", "S 1.74 -1.75 -1.67", "S 1.61 -1.67 1.42", "S -1.61 -1.67 1.42", "S 0.00 1.03 -1.61", "Mo 1.66 -3.53 -0.08", "Mo -1.66 -3.53 -0.08", "S -1.56 3.79 1.55", "S 1.56 3.79 1.55", "S 3.08 1.05 1.53", "S -3.09 1.05 1.53", "Mo 3.25 -0.76 -0.05", "Mo -3.25 -0.76 -0.05", "S 0.00 -4.43 -1.60", "S 0.00 -4.38 1.46", "Mo 0.00 4.71 -0.01"], "next_states_found": [{"higher_by_eV": {"HSE06": 0.18}, "net_spin_μB": 3, "structure": "One Pd lies 0.10 Å along the normal and 0.47 Å sideways from a site of Mo, with 5 S at 2.31 (×4) and 2.85 Å and 4 Mo at 2.84 (×2) and 3.25 (×2) Å. One O lies 0.48 Å inwards and 0.30 Å sideways from a site of S, with 2 Mo at 1.95 Å. The two sites are 2.38 Å apart. The Pd and the O are 2.86 Å apart."}]}, {"charge": -2, "method": "HSE06", "net_spin_μB": 0, "structure": "One Pd lies 0.61 Å sideways from a site of Mo, with 4 S at 2.30 Å and 4 Mo at 2.75 (×2), 3.28 and 3.30 Å. From it, that site's other neighbours are 1 S at 3.17 Å. One O lies 0.57 Å inwards and 0.25 Å sideways from a site of S, with 2 Mo at 1.92 and 1.94 Å. The two sites are 2.39 Å apart. The Pd and the O are 2.84 Å apart.", "largest_moments_μB": ["Mo 0.43", "Mo 0.37", "Mo -0.24", "Mo -0.20", "Mo -0.17", "Mo -0.12", "Pd -0.11"], "Bader_charges_e": ["Pd +0.35", "O -1.03"], "one_electron_levels_in_the_gap_eV": {"HSE06": ["0.09: up, filled, 50% on Mo, 43% on S, 5% on O", "0.19: up, filled, 53% on S, 33% on Mo, 12% on O", "0.97: up, filled, 56% on Mo, 37% on S, 5% on Pd", "1.03: up, filled, 57% on Mo, 36% on S, 6% on Pd", "2.10: up, empty, 59% on Mo, 28% on S, 12% on Pd", "0.07: down, filled, 55% on Mo, 38% on S, 5% on O", "0.21: down, filled, 56% on S, 27% on Mo, 14% on O", "1.10: down, filled, 62% on Mo, 31% on S", "1.22: down, filled, 47% on Mo, 39% on S, 13% on Pd", "2.03: down, empty, 66% on Mo, 26% on S"], "r²SCAN+rVV10 with spin–orbit coupling": ["0.13 (×2): filled", "0.30 (×2): filled", "1.01 (×2): filled", "1.12 (×2): filled", "1.55 (×2): empty"]}, "charge_correction_eV": 3.09, "nearest_atoms": ["Pd 0.01 -1.34 -0.04", "O -0.01 1.34 0.91", "Mo 1.45 2.06 -0.10", "Mo -1.49 2.06 -0.11", "S 1.66 -1.67 1.52", "S 1.68 -1.70 -1.57", "S -1.66 -1.65 1.51", "S -1.68 -1.69 -1.57", "S -0.01 1.30 -1.81", "Mo 1.66 -3.53 -0.01", "Mo -1.66 -3.52 -0.01", "S 1.54 3.84 1.50", "S -1.56 3.84 1.49", "S 3.03 1.10 1.48", "S -3.05 1.11 1.48", "Mo -3.24 -0.73 -0.03", "Mo 3.23 -0.75 -0.03", "S 0.00 -4.38 -1.53", "S 0.00 -4.37 1.52", "Mo -0.01 4.78 -0.06"], "next_states_found": [{"higher_by_eV": {"HSE06": 0.14}, "net_spin_μB": 2, "structure": "One Pd lies 0.55 Å sideways from a site of Mo, with 4 S at 2.30 Å and 4 Mo at 2.79 (×2), 3.26 and 3.31 Å. From it, that site's other neighbours are 1 S at 3.04 Å. One O lies 0.54 Å inwards and 0.25 Å sideways from a site of S, with 2 Mo at 1.91 and 1.99 Å. The two sites are 2.39 Å apart. The Pd and the O are 2.81 Å apart."}]}], "lowest_neutral_shapes_of_the_search": [{"method": "r²SCAN+rVV10, roughly, in the small cell", "above_the_lowest_eV": 0.0, "net_spin_μB": 2, "structure": "One Pd lies 0.16 Å along the normal and 0.47 Å sideways from a site of Mo, with 5 S at 2.31 (×2), 2.34 (×2) and 2.72 Å and 4 Mo at 2.83 (×2) and 3.27 (×2) Å. One O lies 0.44 Å inwards and 0.29 Å sideways from a site of S, with 2 Mo at 1.96 Å. The two sites are 2.40 Å apart. The Pd and the O are 2.89 Å apart."}, {"method": "r²SCAN+rVV10, roughly, in the small cell", "above_the_lowest_eV": 0.38, "net_spin_μB": 0, "structure": "One Pd lies 0.30 Å along the normal and 0.57 Å sideways from a site of Mo, with 1 O at 2.14 Å, 4 S at 2.27, 2.33, 2.35 and 2.56 Å and 4 Mo at 2.71, 2.82, 3.10 and 3.41 Å. From it, that site's other neighbours are 1 S at 3.22 Å. One O lies 0.57 Å inwards and 0.21 Å sideways from a site of S, with 2 Mo at 1.99 and 2.03 Å and 1 Pd at 2.14 Å. The two sites are 2.40 Å apart. The Pd and the O are 2.14 Å apart."}, {"method": "r²SCAN+rVV10, roughly, in the small cell", "above_the_lowest_eV": 0.82, "net_spin_μB": 4, "structure": "One Pd lies 0.07 Å along the normal and 0.20 Å sideways from a site of Mo, with 1 O at 2.28 Å, 5 S at 2.46 (×2), 2.47, 2.55 and 2.57 Å and 6 Mo at 2.97, 3.02, 3.17, 3.28, 3.34 and 3.39 Å. One O lies 0.47 Å inwards and 0.26 Å sideways from a site of S, with 2 Mo at 1.99 and 2.01 Å and 1 Pd at 2.28 Å. The two sites are 2.40 Å apart. The Pd and the O are 2.28 Å apart."}, {"method": "r²SCAN+rVV10, roughly, in the small cell", "above_the_lowest_eV": 1.64, "net_spin_μB": 0, "structure": "One Pd lies 0.71 Å sideways from a site of Mo, with 5 S at 2.30 (×2), 2.33 (×2) and 2.73 Å, 1 O at 2.41 Å and 4 Mo at 2.69 (×2), 3.34 and 3.37 Å. One O lies 1.08 Å inwards and 0.17 Å sideways from a site of S, with 1 S at 1.73 Å, 2 Mo at 2.13 and 2.15 Å and 1 Pd at 2.41 Å. The two sites are 2.40 Å apart. The Pd and the O are 2.41 Å apart."}], "run_times": ["r²SCAN+rVV10 single point in our DFT code (48 atoms): 16 s on 4 vCPUs (AMD EPYC).", "r²SCAN+rVV10 rough relaxations of the search, up to eight in turn, in our DFT code, 23 runs (48 atoms): 63 to 990 s each on 4 vCPUs (AMD EPYC 9755).", "relaxations with a learned potential, and not DFT (48 atoms): 5 s on one shared H100.", "r²SCAN+rVV10 single point in our DFT code, 7 runs (108 atoms): 28 to 134 s each on 16 vCPUs (AMD EPYC, AMD EPYC 9755, Intel Xeon 6975P-C).", "r²SCAN+rVV10 relaxation in our DFT code, 13 runs (108 atoms): 97 to 366 s each on 16 vCPUs (AMD EPYC 9755, Intel Xeon 6975P-C, Intel Xeon Platinum 8488C).", "HSE06 single point in our DFT code (108 atoms): 13 s on one H200.", "HSE06 relaxation in our DFT code, 14 runs (108 atoms): 15 to 51 s each on one H100.", "HSE06 search for a lower electronic state in our DFT code, 5 runs (108 atoms): 41 to 69 s each on one H100.", "r²SCAN+rVV10 search for a lower electronic state in our DFT code, 6 runs (108 atoms): 409 to 1,057 s each on 16 vCPUs (AMD EPYC 9755, Intel Xeon 6975P-C).", "screened hybrid single point in our DFT code (108 atoms): 24 s on one H200.", "screened hybrid single point with a search for a lower electronic state in our DFT code, 5 runs (108 atoms): 50 to 156 s each on one H100.", "rev-vdW-DF2 single point in our DFT code (108 atoms): 30 s on 16 vCPUs (AMD EPYC).", "rev-vdW-DF2 relaxation with a search for a lower electronic state in our DFT code, 5 runs (108 atoms): 99 to 534 s each on 16 vCPUs (AMD EPYC 9755, Intel Xeon 6975P-C).", "r²SCAN+rVV10 spin–orbit single point in our DFT code (108 atoms): 11 s on one H200.", "r²SCAN+rVV10 spin–orbit single point with a search for a lower electronic state in our DFT code, 5 runs (108 atoms): 20 to 38 s each on one H100."]}